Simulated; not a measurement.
{"step": "Ti(CH3)2Cl2* → Ti(CH3)Cl2* + CH3*", "face": "γ-TiAl(110)", "about": "Part of a network of reactions for the thermal atomic layer deposition of TiAl on itself. The slab was cut from the crystal at rev-vdW-DF2's lattice (a = 2.808, c = 4.064 Å), and is 8.4 Å thick, with its lowest 57% of atoms held and Al outermost. Its indices are those of the usual four-atom cell, whose a is √2 times that one. In rev-vdW-DF2 it had the lowest surface energy, by only 1 to 3%, of 8 endings of 5 low-index faces that aren't polar, each in its smallest cell, at chemical potentials midway between those of the film's equilibria with its two neighbouring solids. In rev-vdW-DF2's tests of this slab with Cl, CO and an adatom, a finer k-mesh than the energies' moved an energy of adsorption by up to 0.02 eV (1.3%), a wider cell (where the site was the same) by 0.02 eV (1.4%), and more held layers by 0.09 eV (6.0%), where the percentages are of those energies' mean size. The film is taken to be this form of the crystal, though it may grow in another, or be amorphous. The clean slab has no moment in rev-vdW-DF2, but r²SCAN+rVV10 has a magnetic state that is 5 meV an atom lower, which isn't used.", "method": "Plane-wave PAW DFT in our DFT code. rev-vdW-DF2 made the structures and vibrations, from starts that learned potentials proposed, and r²SCAN+rVV10, optB88-vdW and RPBE are single points on those structures. optB88-vdW is close kin to rev-vdW-DF2, so their agreement shows little, and RPBE has no dispersion, so it binds large fragments too weakly. A star marks what is adsorbed. Each fragment is alone in its cell on a clean face, where a film that grows is crowded and rough. Energies are electronic, with no zero-point energy unless they say so. The slab is Al48Ti36, with its lowest 48 atoms held, in a cell of 1.37 nm² by 25 Å, with a dipole correction. Its k-mesh is 2×2 shifted for structures and 3×3 for energies, which are extrapolated from a Gaussian smearing of 0.2 eV. Each energy had a search for lower electronic states. rev-vdW-DF2's also tested for a magnet, and the other methods have spin only where it found one. Wavenumbers are with the slab held still, so by the reduced mass the stretch of a bond to one of its atoms is too low, by up to about half where that atom is much the lighter. Reactants and products are each at their lowest found, and apart, from runs that aren't among those timed here. Atoms count as bonded within 1.22 times the sum of their covalent radii plus 0.1 Å, and hollows of different stacking aren't told apart.", "search": "The learned potential PET-MAD began 18 scans and 40 guesses with the bonds half made, and refined the lowest, which it also tried at 24 other places. Another learned potential climbed from 32 copies of the lowest tops. DFT tried 4 of the lowest paths, and a lower one may exist. Moves between sites and conformers are taken to be faster than the step. One calculator jumped between all these structures, which is the likely cause of any warning on its trajectory's energy.", "known_errors": ["Against 15 barriers of small molecules on Ru, Rh, Ir and NiAl, derived from measurements (three are those of functionals that match molecular beams, one of them RPBE), the mean absolute error was 0.41 eV (46% of the mean size) in rev-vdW-DF2, 0.50 (55%) in r²SCAN+rVV10, 0.35 (39%) in optB88-vdW and 0.16 (18%) in RPBE. On average rev-vdW-DF2 put the 7 from the gas 0.56 eV (77%) too low, the 5 splittings on the surface 0.29 eV (31%) too low and the 3 recombinations 0.28 eV (22%) too high. In rev-vdW-DF2, 29 differences between them of over 0.2 eV (0.87 on average) were 58% off, and 86% had the right sign. So rev-vdW-DF2 missed our pass mark (0.2 eV and 25%, with differences under 50% off and 85% right in sign). RPBE met it. Trends between faces are barely tested. No measured case had a halogen, a precursor or a large ligand, or was on Mo or a silicide.", "In all 26 whole reactions that were checked against tabulated enthalpies (of metal halides, carbonyls and RuO₄), all four methods put the way from the gaseous precursor to the film too far uphill, by a mean 1.6 to 1.9 eV a molecule (47% to 57% of the mean size). Their spread doesn't show this error, and how it's shared among the steps is unknown.", "A random 162 steps were searched again on PET-MAD alone, about three times as hard and from another seed. In rev-vdW-DF2 its top was over 0.1 eV lower (about 14% of a typical barrier) in 24, and that much higher in 11. Only 10 of the lower ones were converged saddles that lead to the products, and those were at most 0.5 eV lower.", "As a test of the program alone, VASP made r²SCAN+rVV10 single points on the same structures for 1099 steps of smaller fragments without spin. Its barriers differed from our DFT code's by a mean 0.004 eV (0.6% of their mean size), and by at most 0.03."], "outcome": "The top is a saddle that was converged on DFT's forces, with a negative curvature along its mode. DFT relaxations from its two sides gave the structures before and after it. Those could stop at 0.05 eV/Å, so either may be a shelf and no true minimum.", "top_above_the_reactants_eV": {"rev-vdW-DF2": 0.73, "r²SCAN+rVV10": 0.79, "optB88-vdW": 0.74, "RPBE": 0.64, "range": "0.15 eV, 21% of their mean size (0.06 eV without RPBE)"}, "reaction_energy_eV": {"rev-vdW-DF2": 0.39, "r²SCAN+rVV10": 0.5, "optB88-vdW": 0.36, "RPBE": 0.12, "range": "0.38 eV, 111% of their mean size (0.14 eV without RPBE)", "signs": "agree"}, "rates": {"about": "By transition-state theory, at kT/h over the highest in free energy of the top and the two sides, with no tunnelling, diffusion or count of equivalent paths. Where two fragments meet, a constant is per site, and is to be multiplied by both coverages. The adsorbate's atoms vibrate harmonically on a rigid slab, with imaginary modes and those under 50 cm⁻¹ raised to that, which understates the entropy of what is loosely bound.", "°C": [200, 300, 400], "forward": {"rev-vdW-DF2_zero_point_change_to_the_top_eV": -0.06, "rev-vdW-DF2_prefactor_over_the_top_at_300_°C_per_s": "3.4e+13", "log10_rate_constant_per_s": {"rev-vdW-DF2": [6.4, 7.7, 8.6], "r²SCAN+rVV10": [5.7, 7.1, 8.1], "optB88-vdW": [6.2, 7.6, 8.5], "RPBE": [7.3, 8.4, 9.2], "range": [1.6, 1.3, 1.1], "range_without_RPBE": [0.7, 0.6, 0.5]}}, "backward": {"rev-vdW-DF2_zero_point_change_to_the_top_eV": -0.03, "rev-vdW-DF2_prefactor_over_the_top_at_300_°C_per_s": "1.3e+12", "log10_rate_constant_per_s": {"rev-vdW-DF2": [8.8, 9.4, 9.8], "r²SCAN+rVV10": [9.4, 9.9, 10.2], "optB88-vdW": [8.3, 9.0, 9.5], "RPBE": [6.8, 7.8, 8.4], "range": [2.6, 2.1, 1.8], "range_without_RPBE": [1.1, 0.9, 0.7]}}}, "in_rev-vdW-DF2": {"apart": {"Ti(CH3)2Cl2*": "Ti to 4 Al and 1 Ti; C to 1 Al (×2); Cl to 1 Al (×2)", "Ti(CH3)Cl2*": "Ti to 4 Al and 1 Ti; C to 1 Al; Cl to 1 Al (×2)", "CH3*": "C to 1 Al"}, "along_the_path": {"before": {"eV_against_the_top_on_the_structures_mesh": -0.72, "parting_Ti1–C6_Å": 2.34, "bonded": "Ti to 4 Al and 1 Ti; C to 1 Al (×2); Cl to 1 Al (×2)"}, "top": {"eV_against_the_top_on_the_structures_mesh": 0.0, "parting_Ti1–C6_Å": 3.63, "bonded": "Ti to 4 Al and 1 Ti; C to 1 Al; C to 2 Al; Cl to 1 Al (×2)"}, "after": {"eV_against_the_top_on_the_structures_mesh": -0.38, "parting_Ti1–C6_Å": 4.85, "bonded": "Ti to 4 Al and 1 Ti; C to 1 Al (×2); Cl to 1 Al (×2)"}}, "at_the_top": {"bonds_to_the_slab_Å": {"Ti1–Ti(s)": [2.64], "Ti1–Al(s)": [2.73, 2.81, 2.9, 2.99], "C2–Al(s)": [2.19], "C6–Al(s)": [2.15, 2.39], "Cl10–Al(s)": [2.49], "Cl11–Al(s)": [2.42]}, "own_bonds_Å": {"Ti1–C2": 2.25, "Ti1–Cl10": 2.38, "Ti1–Cl11": 2.41}, "bader_charge_e": -1.89, "bader_charges_e": {"Ti1": 1.1, "C2": -0.72, "C6": -0.81, "Cl10": -0.75, "Cl11": -0.76}, "work_function_eV": {"clean": 4.29, "with_it": 4.24}, "d_band_centre_of_the_bonded_atoms_when_clean_eV": 1.13, "moment_of_the_cell_μB": 0.07, "largest_move_of_a_slab_atom_Å": 0.17, "wavenumbers_cm-1": "75i 57 78 89 106 116 133 142 149 159 193 232 260 278 320 352 405 529 559 593 610 1188 1191 1351 1355 1386 1388 2795 2798 2927 2929 2995 3010", "structure_Å": "Ti1 0.00 0.00 1.40; C2 1.80 -1.01 2.31; H3 1.63 -0.12 2.96; H4 2.90 -1.11 2.32; H5 1.39 -1.90 2.81; C6 2.27 2.80 1.80; H7 3.15 2.29 2.22; H8 1.38 2.62 2.41; H9 2.53 3.87 1.98; Cl10 -1.25 1.75 2.44; Cl11 -1.48 -1.62 2.40; Ti(s) -0.05 0.15 -1.23; Al(s) 2.12 -1.18 0.15; Al(s) -2.12 -1.30 0.09; Al(s) 2.12 1.60 0.03; Al(s) -2.07 1.57 0.10; Al(s) 2.06 4.32 -0.04"}}, "doubts": ["Some of these results are doubtful; see the notes after them."], "notes_on_the_results": {"doubts": ["Ti(CH3)Cl2* has a moment, but r²SCAN+rVV10 would make the whole slab a magnet. So that method ran without spin, and its energy includes rev-vdW-DF2's change with spin, of -0.01 eV.", "Ti(CH3)Cl2* has a moment in RPBE that differs from rev-vdW-DF2's by over 2 μB, so that energy may include the slab's own magnetism.", "The top has a moment, but r²SCAN+rVV10 would make the whole slab a magnet. So that method ran without spin, and its energy includes rev-vdW-DF2's change with spin, of 0.00 eV.", "The top has a moment in RPBE that differs from rev-vdW-DF2's by over 2 μB, so that energy may include the slab's own magnetism."]}, "run_times": ["a search for a fragment's poses with the learned potential PET-MAD (95 atoms): 759 s on 16 vCPUs (AMD EPYC).", "a search for a step's saddles with the learned potential PET-MAD (95 atoms): 1,186 s on 16 vCPUs (AMD EPYC).", "rev-vdW-DF2 search for a saddle and its ends in our DFT code, with the learned potential PET-MAD choosing the steps, 2 runs (95 atoms): 1,178 to 1,797 s each on 16 vCPUs (AMD EPYC).", "rev-vdW-DF2 relaxation of a slab in our DFT code (84 atoms): 24 s on 16 vCPUs (AMD EPYC).", "rev-vdW-DF2 single point on a slab in our DFT code, with a search for lower electronic states, 4 runs (84 to 95 atoms): 22 to 460 s each on 16 vCPUs (AMD EPYC).", "r²SCAN+rVV10 single point on a slab in our DFT code, with a search for lower electronic states, 2 runs (84 to 95 atoms): 85 to 137 s each on 16 vCPUs (AMD EPYC).", "optB88-vdW single point on a slab in our DFT code, with a search for lower electronic states, 2 runs (84 to 95 atoms): 35 to 335 s each on 16 vCPUs (AMD EPYC).", "RPBE single point on a slab in our DFT code, with a search for lower electronic states, 2 runs (84 to 95 atoms): 26 to 912 s each on 16 vCPUs (AMD EPYC, Intel Xeon).", "searches for saddles and their ends with a learned potential, and not DFT (95 atoms): 15 s on one shared H100.", "rev-vdW-DF2 force constants of an adsorbate by finite differences in our DFT code, 2 runs (95 atoms): 1,095 to 1,791 s each on 16 vCPUs (AMD EPYC, Intel Xeon)."]}